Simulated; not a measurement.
{"step": "HF* → F* + H*", "covered_by": "F*, 8 in the cell, or 7.1 a nm²", "face": "Mo(110)", "about": "Part of a network of reactions for the thermal atomic layer deposition of Mo on itself. The slab was cut from the crystal at rev-vdW-DF2's lattice (a = 3.149 Å), and is 6.7 Å thick, with its lowest 50% of atoms held. In rev-vdW-DF2's tests of this slab with Cl, CO and an adatom, a finer k-mesh than the energies' moved an energy of adsorption by up to 0.03 eV (1.5%), a wider cell (where the site was the same) by 0.02 eV (0.8%), and more held layers by 0.02 eV (0.9%), where the percentages are of those energies' mean size. ", "method": "Plane-wave PAW DFT in our DFT code. rev-vdW-DF2 made the structures and vibrations, from starts that learned potentials proposed, and r²SCAN+rVV10, optB88-vdW and RPBE are single points on those structures. optB88-vdW is close kin to rev-vdW-DF2, so their agreement shows little. RPBE has no dispersion, so it binds large fragments too weakly, to the slab and to each other. A star marks what is adsorbed. Energies are electronic, with no zero-point energy unless they say so. PET-MAD ran with D3 dispersion. The slab is Mo64, with its lowest 32 atoms held, in a cell of 1.12 nm² by 22.5 Å, with a dipole correction. Its k-mesh is 2×2 shifted for structures and 3×3 for energies, which are extrapolated from a Gaussian smearing of 0.2 eV. Each energy had a search for lower electronic states. rev-vdW-DF2's also tested for a magnet, and the other methods have spin only where it found one. In a bond or a structure the slab's atoms are marked (s) and the layer's (l), and z is from the slab's highest atom under the layer alone. Atoms count as bonded within 1.22 times the sum of their covalent radii plus 0.1 Å, and hollows of different stacking aren't told apart. Wavenumbers are with the slab held still, so by the reduced mass the stretch of a bond to one of its atoms is too low, by up to about half where that atom is much the lighter. The layer is held still too, so the stretch of a heavy atom's bond to one of its light atoms can be several times too low. The layer's copies are spectators, and whatever the equation names is added to them. Every structure has that same count, which stay whole on the slab but are arranged anew, and its energy is taken against the layer alone, as its own search arranged it, which needn't be the lowest way. What is added can squeeze the spectators into the rest of a small cell, which can cost more than on a wide face at this coverage. Only a metal atom that is added, bare or in a complex, may bond to spectators, and not if one of its ligands is their like. Any other bond to one counts as another species, and so as another step. Whether such a layer would form, or last at a process's temperature, isn't tested here. Each reactant and product is at its lowest found, in a cell of its own with the whole layer.", "the_layer_alone_in_rev-vdW-DF2": {"copies_by_their_bonds": {"F to 2 Mo": 8}}, "search": "The learned potential PET-MAD began 18 scans and 40 guesses with the bonds half made, tried tops in 112 further arrangements of the spectators, and refined the lowest. DFT tried 3 of its lowest paths, and a lower one may exist. Moves between sites, of the spectators too, are taken to be faster than the step.", "known_errors": ["Against 15 barriers of small molecules on Ru, Rh, Ir and NiAl, derived from measurements (three are those of functionals that match molecular beams, one of them RPBE), the mean absolute error was 0.41 eV (46% of the mean size) in rev-vdW-DF2, 0.50 (55%) in r²SCAN+rVV10, 0.35 (39%) in optB88-vdW and 0.16 (18%) in RPBE. On average rev-vdW-DF2 put the 7 from the gas 0.56 eV (77%) too low, the 5 splittings on the surface 0.29 eV (31%) too low and the 3 recombinations 0.28 eV (22%) too high. In rev-vdW-DF2, 29 differences between them of over 0.2 eV (0.87 on average) were 58% off, and 86% had the right sign. So rev-vdW-DF2 missed our pass mark (0.2 eV and 25%, with differences under 50% off and 85% right in sign). RPBE met it. Trends between faces are barely tested. No measured case had a halogen, a precursor or a large ligand, or was on Mo or a silicide.", "That check is of clean faces. Among spectators only two values were checked, water's binding among O on Ru and CO's barrier to burning among O on Rh (with 0.44 of a layer, against the measured 0.5), and the mean absolute error was 0.18 eV (20% of the mean size) in rev-vdW-DF2, 0.33 (37%) in r²SCAN+rVV10, 0.18 (21%) in optB88-vdW and 0.27 (30%) in RPBE. These are too few for a pass.", "A lower arrangement may exist. A fragment that is no step's reactant has seldom had such a start.", "Of 161 random states and tops on covered faces, a search twice as long from another seed found one lower by over 0.1 eV for 29 (18%), by 1.12 eV at most, and only a higher one for 25. It found one for 1 of the 2 that had none.", "In 14 random cases with no spin in the narrower cells, VASP's r²SCAN+rVV10 gave the saddles' heights over their two ends within 0.008 eV of this program's on average (1.0% of their mean size), and 0.04 eV at worst."], "outcome": "The top is a saddle that was converged on DFT's forces, with a negative curvature along its mode. DFT relaxations from its two sides gave the structures before and after it. Those could stop at 0.05 eV/Å, so either may be a shelf and no true minimum.", "top_above_the_reactants_eV": {"covered": {"rev-vdW-DF2": 0.51, "r²SCAN+rVV10": 0.53, "optB88-vdW": 0.54, "RPBE": 0.57, "range": "0.06 eV, 11% of their mean size (0.03 eV without RPBE)"}, "clean": {"rev-vdW-DF2": 0.1, "r²SCAN+rVV10": 0.11, "optB88-vdW": 0.11, "RPBE": 0.16}}, "top_above_the_free_molecule_eV": {"covered": {"rev-vdW-DF2": 0.19, "r²SCAN+rVV10": -0.02, "optB88-vdW": 0.21, "RPBE": 0.71, "range": "0.73 eV, 258% of their mean size (0.23 eV without RPBE)", "signs": "too near zero to tell"}, "clean": {"rev-vdW-DF2": -0.21, "r²SCAN+rVV10": -0.29, "optB88-vdW": -0.21, "RPBE": 0.11}}, "top_above_the_products_eV": {"covered": {"rev-vdW-DF2": 1.63, "r²SCAN+rVV10": 1.82, "optB88-vdW": 1.67, "RPBE": 1.54, "range": "0.28 eV, 17% of their mean size (0.19 eV without RPBE)"}, "clean": {"rev-vdW-DF2": 1.78, "r²SCAN+rVV10": 1.99, "optB88-vdW": 1.84, "RPBE": 1.62}}, "reaction_energy_eV": {"covered": {"rev-vdW-DF2": -1.12, "r²SCAN+rVV10": -1.28, "optB88-vdW": -1.14, "RPBE": -0.97, "range": "0.31 eV, 27% of their mean size (0.16 eV without RPBE)", "signs": "agree"}, "clean": {"rev-vdW-DF2": -1.68, "r²SCAN+rVV10": -1.88, "optB88-vdW": -1.73, "RPBE": -1.46}}, "rise_of_the_top_from_the_clean_face_eV": {"rev-vdW-DF2": 0.4, "r²SCAN+rVV10": 0.28, "optB88-vdW": 0.42, "RPBE": 0.59, "range": "0.31 eV, 73% of their mean size (0.14 eV without RPBE)", "signs": "agree"}, "rates": {"about": "By transition-state theory, at kT/h over the highest in free energy of the top and the two sides, with no tunnelling, diffusion or count of equivalent paths. Where two fragments meet, a constant is per site, and is to be multiplied by both coverages. The adsorbate's atoms vibrate harmonically on a rigid slab, with imaginary modes and those under 50 cm⁻¹ raised to that, which understates the entropy of what is loosely bound. They leave out the layer's own vibrations and the entropy of its arrangements.", "°C": [200, 300, 400], "forward": {"rev-vdW-DF2_zero_point_change_to_the_top_eV": -0.16, "rev-vdW-DF2_prefactor_over_the_top_at_300_°C_per_s": "9.9e+12", "log10_rate_constant_per_s": {"rev-vdW-DF2": [9.2, 9.9, 10.4], "r²SCAN+rVV10": [9.0, 9.7, 10.3], "optB88-vdW": [8.9, 9.7, 10.3], "RPBE": [8.6, 9.4, 10.0], "range": [0.6, 0.5, 0.4], "range_without_RPBE": [0.3, 0.2, 0.1]}}, "backward": {"rev-vdW-DF2_zero_point_change_to_the_top_eV": -0.07, "rev-vdW-DF2_prefactor_over_the_top_at_300_°C_per_s": "1.3e+13", "log10_rate_constant_per_s": {"rev-vdW-DF2": [-3.5, -0.6, 1.5], "r²SCAN+rVV10": [-5.6, -2.2, 0.1], "optB88-vdW": [-4.0, -1.0, 1.2], "RPBE": [-2.6, 0.2, 2.2], "range": [3.0, 2.4, 2.1], "range_without_RPBE": [2.1, 1.6, 1.4]}}, "from_the_gas": {"about": "Of an ideal gas that is trapped at every collision, and then either leaves or takes this step, on 15 sites a nm². It assumes a free way to where the path begins, which may be a ready hole in the layer, so the real chance may be orders of magnitude lower.", "collisions_per_site_and_s_at_10_Pa": [18000.0, 16000.0, 15000.0], "log10_chance_per_collision_if_the_way_in_is_free": {"rev-vdW-DF2": [-3.5, -3.3, -3.1], "r²SCAN+rVV10": [-1.4, -1.5, -1.6], "optB88-vdW": [-3.8, -3.5, -3.3], "RPBE": [-9.1, -7.9, -7.0], "range": [7.7, 6.4, 5.4], "range_without_RPBE": [2.4, 2.0, 1.7]}}}, "in_rev-vdW-DF2": {"apart": {"HF*": "F to 1 Mo", "F*": "F to 2 Mo", "H*": "H to 3 Mo"}, "along_the_path": {"before": {"eV_against_the_top_on_the_structures_mesh": -0.52, "parting_F1–H2_Å": 0.98, "bonded": "F to 1 Mo"}, "top": {"eV_against_the_top_on_the_structures_mesh": 0.0, "parting_F1–H2_Å": 1.21, "bonded": "F to 1 Mo; H to 2 Mo"}, "after": {"eV_against_the_top_on_the_structures_mesh": -1.56, "parting_F1–H2_Å": 3.4, "bonded": "F to 2 Mo; H to 3 Mo"}}, "at_the_top": {"bonds_to_the_slab_Å": {"F1–Mo(s)": [2.18], "H2–Mo(s)": [2.12, 2.15]}, "own_bonds_Å": {"F1–H2": 1.21}, "bader_charge_e": -0.43, "bader_charges_e": {"F1": -0.63, "H2": 0.2}, "work_function_eV": {"the_layer_alone": 5.54, "with_it": 5.7}, "wavenumbers_cm-1": "1019i 118 205 400 835 1014", "to_the_nearest_spectators_Å": ["H2–F(l) 2.34", "F1–F(l) 2.58", "H2–F(l) 2.73"], "structure_Å": "F1 0.00 0.00 2.17; H2 -0.19 -0.98 1.50; Mo(s) 0.20 0.59 0.08; Mo(s) 0.95 -1.89 -0.04; F(l) -2.52 -0.87 1.52; F(l) 0.30 2.44 1.41; F(l) 2.36 -1.95 1.56"}}, "notes": ["In RPBE the reactant lies above the free molecule at this structure, so barriers and rates from that state mean little there."], "doubts": ["The barrier to getting through the layer from the gas has no estimate here, and may be what limits this step.", "Some of these results are doubtful; see the notes after them."], "notes_on_the_results": {"doubts": ["In rev-vdW-DF2 1 of 5 starts of HF* didn't stay as they were. The lowest of those bonded to a spectator, or changed or pushed off one, 0.15 eV below the given state, which may be short-lived."]}, "run_times": ["a search for a fragment's layers with the learned potential PET-MAD (90 atoms): 5,253 s on 16 vCPUs (AMD EPYC).", "anneals by molecular dynamics, and relaxations with a learned potential, and not DFT (72 atoms): 98 s on one shared H100.", "relaxations with a learned potential, and not DFT (72 atoms): 1 s on one shared H100.", "rev-vdW-DF2 relaxation of a slab in our DFT code, 4 runs (72 atoms): 40 to 56 s each on 16 vCPUs (AMD EPYC).", "rev-vdW-DF2 single point on a slab in our DFT code, with a search for lower electronic states, 3 runs (72 to 74 atoms): 21 to 344 s each on 16 vCPUs (AMD EPYC, Intel Xeon).", "a search for a fragment's poses with the learned potential PET-MAD (66 atoms): 83 s on 16 vCPUs (AMD EPYC).", "a search for a step's saddles with the learned potential PET-MAD, 2 runs (66 to 74 atoms): 388 to 1,424 s each on 16 vCPUs (AMD EPYC).", "a search for a fragment's poses among spectators with the learned potential PET-MAD (74 atoms): 203 s on 16 vCPUs (AMD EPYC).", "rev-vdW-DF2 search for a saddle and its ends in our DFT code, with the learned potential PET-MAD choosing the steps (74 atoms): 1,616 s on 16 vCPUs (Intel Xeon).", "r²SCAN+rVV10 single point on a slab in our DFT code, with a search for lower electronic states, 2 runs (72 to 74 atoms): 111 to 117 s each on 16 vCPUs (AMD EPYC).", "optB88-vdW single point on a slab in our DFT code, with a search for lower electronic states, 2 runs (72 to 74 atoms): 38 to 48 s each on 16 vCPUs (AMD EPYC).", "RPBE single point on a slab in our DFT code, with a search for lower electronic states, 2 runs (72 to 74 atoms): 32 to 36 s each on 16 vCPUs (AMD EPYC).", "rev-vdW-DF2 force constants of an adsorbate by finite differences in our DFT code (74 atoms): 302 s on 16 vCPUs (Intel Xeon)."]}